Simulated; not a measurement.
{"formula": "Cr6AlGe", "space_group": "Pm-3", "property": "a calculation that gave no result", "of": {"calculation": "magnetocrystalline anisotropy", "settings": {"functional": "r2SCAN", "self-consistent": false}}, "method": {"name": "magnetocrystalline anisotropy, for the crystal as relaxed in r²SCAN", "program": "dft"}, "notes": ["The remaining notes are on the crystal's structure and ground state.", "r²SCAN puts the magnetic metals Cr, Fe and Co too low in energy beside many of their compounds, so one that has been made can seem unstable, most of all where that element is among its competing phases.", "r²SCAN can give a metal moments that are too large, or that the real one lacks, and can choose the wrong order."], "caution": "The crystal's structure or ground state is in some doubt; see the notes after the results.", "structure": {"cell": {"a": 4.715}, "sites": [["Cr", "6f", 0.25, 0, 0.5], ["Al", "1a", 0, 0, 0], ["Ge", "1b", 0.5, 0.5, 0.5]], "relaxed_in": "r²SCAN", "starting_structure": "a guess, made by putting other elements into another crystal's structure, and relaxing or resizing it with learned potentials"}, "ground_state": {"method": "r²SCAN", "program": "dft", "energy_above_hull_meV_per_atom": 99, "magnetic_order": "antiferromagnetic"}, "notes_on_the_results": {"notes": ["The anisotropy is not settled, since the spins' response to spin–orbit coupling comes out unstable. An unstable response may be the method's fault, or the calculated collinear order may be no minimum.", "The remaining notes are on the crystal's structure and ground state.", "In its magnetic order, a distortion strains the crystal by up to 1.1%, which is averaged out in the structure that is given."]}, "run_times": {"this_calculation": ["r²SCAN single point with force-theorem magnetic anisotropy, stopped by an error, 3 runs (8 atoms, 432 k-points, spin-polarised): 50 to 88 s each on 16 vCPUs (AMD EPYC), summing to 3.3 min."]}}